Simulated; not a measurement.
{"formula": "C5H6AgN3O3", "space_group": "P1", "property": "spin–orbit splittings at the band edges", "method": {"name": "r²SCAN with spin–orbit coupling", "program": "dft", "known_error": "In our tests on 11 semiconductors with no atom heavier than tellurium, r²SCAN's split-off energies were typically 5% under the measured ones (in Carrier and Wei, arXiv:cond-mat/0403409), while its gaps are usually too narrow, and its spin splittings have had only one test against measurement (Sakano et al., arXiv:1205.3005)."}, "notes": ["The bands, and so the gap, were made self-consistent with spin–orbit coupling, with no atom moved.", "Coordinates of k are in the reciprocal axes of the conventional cell.", "The remaining notes are on the crystal's structure and ground state.", "r²SCAN+rVV10 puts Cu's and Ag's filled d levels too high, so such a compound's gap is typically 0.6 to 1.1 eV too narrow, and can close."], "values": {"r²SCAN_gap_without_the_coupling_eV": 2.68, "r²SCAN_gap_with_the_coupling_eV": 2.66, "valence_top_at": "near k = (0.04, −0.13, 0.29)", "conduction_bottom_at": "zone-boundary point k = (0, 0.5, 0)", "valence_spin_splitting_meV": 10, "valence_spin_splitting_coefficient_α_eV_Å": 0.07, "conduction_spin_splitting_meV": 0, "conduction_spin_splitting_coefficient_α_eV_Å": "under 0.05"}, "structure": {"cell": {"a": 7.234, "b": 10.241, "c": 10.851, "alpha": 69.73, "beta": 72.23, "gamma": 90.59}, "sites": [["Ag", "1a", -0.0131, 0.0073, 0.0143], ["Ag", "1a", 0.0942, 0.4891, 0.9507], ["Ag", "1a", 0.3888, 0.514, 0.4822], ["Ag", "1a", 0.5578, 0.4804, 0.9228], ["C", "1a", 0.0045, 0.7045, 0.693], ["C", "1a", 0.1315, 0.3622, 0.3688], ["C", "1a", 0.1318, 0.4333, 0.2335], ["C", "1a", 0.1657, 0.2218, 0.4053], ["C", "1a", 0.1821, 0.2355, 0.1773], ["C", "1a", 0.1908, 0.1586, 0.3084], ["C", "1a", 0.3739, 0.8973, 0.8454], ["C", "1a", 0.3922, 0.9536, 0.7044], ["C", "1a", 0.409, 0.7589, 0.8994], ["C", "1a", 0.4467, 0.8709, 0.6251], ["C", "1a", 0.4847, 0.735, 0.6859], ["C", "1a", 0.6481, 0.4255, 0.1921], ["C", "1a", 0.6559, 0.2227, 0.1439], ["C", "1a", 0.6734, 0.3565, 0.3204], ["C", "1a", 0.68, 0.1463, 0.2701], ["C", "1a", 0.688, 0.2132, 0.3599], ["C", "1a", 0.8547, 0.8838, 0.8252], ["C", "1a", 0.886, 0.924, 0.6832], ["C", "1a", 0.9048, 0.7541, 0.8935], ["C", "1a", 0.9604, 0.8327, 0.6171], ["O", "1a", 0.0492, 0.2619, 0.9075], ["O", "1a", 0.1871, 0.2291, 0.7138], ["O", "1a", 0.2449, 0.4309, 0.7299], ["O", "1a", 0.4505, 0.7675, 0.3777], ["O", "1a", 0.3995, 0.6954, 0.223], ["O", "1a", 0.4835, 0.9174, 0.1711], ["O", "1a", 0.5249, 0.2556, 0.8671], ["O", "1a", 0.7059, 0.2262, 0.6801], ["O", "1a", 0.7375, 0.427, 0.7031], ["O", "1a", 0.9183, 0.6917, 0.4063], ["O", "1a", 0.88, 0.7215, 0.2079], ["O", "1a", 0.9723, 0.9012, 0.2488], ["N", "1a", 0.0993, 0.4308, 0.4628], ["N", "1a", 0.1546, 0.371, 0.1408], ["N", "1a", 0.1609, 0.3058, 0.7825], ["N", "1a", 0.3209, 0.9749, 0.9317], ["N", "1a", 0.4442, 0.7932, 0.2571], ["N", "1a", 0.4651, 0.6803, 0.8212], ["N", "1a", 0.6397, 0.3603, 0.1059], ["N", "1a", 0.6561, 0.3038, 0.7498], ["N", "1a", 0.6797, 0.4326, 0.4048], ["N", "1a", 0.7803, 0.9704, 0.8998], ["N", "1a", 0.9236, 0.7709, 0.2882], ["N", "1a", 0.9785, 0.6667, 0.8292], ["H", "1a", 0.0221, 0.3664, 0.5613], ["H", "1a", 0.0626, 0.6302, 0.6451], ["H", "1a", 0.034, 0.5194, 0.4355], ["H", "1a", 0.1084, 0.5428, 0.2004], ["H", "1a", 0.1714, 0.1649, 0.5087], ["H", "1a", 0.1989, 0.1895, 0.099], ["H", "1a", 0.2181, 0.0502, 0.3322], ["H", "1a", 0.3534, 0.933, 0.0215], ["H", "1a", 0.3649, 0.0608, 0.6596], ["H", "1a", 0.383, 0.0773, 0.8834], ["H", "1a", 0.3961, 0.7116, 1.0085], ["H", "1a", 0.4602, 0.9097, 0.516], ["H", "1a", 0.5331, 0.6686, 0.6262], ["H", "1a", 0.63, 0.536, 0.1604], ["H", "1a", 0.6454, 0.1736, 0.0722], ["H", "1a", 0.7221, 0.3776, 0.4873], ["H", "1a", 0.6665, 0.9217, 0.9897], ["H", "1a", 0.6923, 0.0354, 0.2961], ["H", "1a", 0.7072, 0.1564, 0.4592], ["H", "1a", 0.7619, 0.5289, 0.3496], ["H", "1a", 0.7408, 0.0587, 0.8396], ["H", "1a", 0.8481, 0.0243, 0.6273], ["H", "1a", 0.8876, 0.7217, 1.0031], ["H", "1a", 0.9805, 0.8575, 0.508]], "relaxed_in": "r²SCAN+rVV10", "starting_structure": "a measured one from the Crystallography Open Database"}, "ground_state": {"method": "r²SCAN+rVV10", "program": "dft", "energy_above_hull_meV_per_atom": 424, "magnetic_order": "none"}, "notes_on_the_results": {"notes": ["Without the coupling, neither edge is a threefold level that lies clear of the other bands, so no split-off energy is given.", "Spins at the valence edge: the band's two branches lie 10 meV apart. The edge lies 0.146 Å⁻¹ from the zone-boundary point k = (0, 0, 0.5), where time reversal makes them meet, and 5.1 meV higher than the band there. Near that point they part by 2αk, with a linear coefficient α of 0.07 eV Å roughly along [3 −1 0] and next to nothing across it. The spins keep mostly to one axis, roughly along [1 3 −2]. Their component along it makes up 91% of their squared length, with each direction of k weighted by its splitting squared. Rashba's pattern makes up 49% of the spins' squared length, with the same weights.", "Spins at the conduction edge: the band's two branches lie within 1 meV of each other. Near the zone-boundary point k = (0, 0.5, 0) they have no splitting that is linear in k, or one with a coefficient under 0.05 eV Å. The fit gives about 0.006, which is too small to be resolved here.", "The remaining notes are on the crystal's structure and ground state.", "Its volume ends 6% smaller than in the measured structure from which it began. The calculation leaves out thermal and zero-point expansion."]}, "run_times": {"this_property": ["r²SCAN single point, 2 runs (72 atoms): 21 s (16 k-points) and 65 s (60 k-points) on 16 vCPUs (AMD EPYC).", "r²SCAN single point with band energies, 2 runs (72 atoms, 16 k-points): 37 s (bands at 16 k-points) and 73 s (bands at 65 k-points) on 16 vCPUs (AMD EPYC).", "r²SCAN+SOC single point with band energies (72 atoms, 16 k-points, with a search for the band edges over many further k-points): 5.2 min on 16 vCPUs (AMD EPYC).", "Together these used 2.3 vCPU-hours."]}}